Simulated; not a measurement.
{"formula": "C9H21AuBr5P", "space_group": "Cc", "property": "orbital make-up of the electronic states", "method": {"name": "r²SCAN+rVV10, with Löwdin's projections of the states", "program": "our DFT code", "known_error": "In our tests on 61 crystals, our DFT code and VASP agreed within 0.05 eV on a centre and 1 point on a share nine times in ten, but another choice of orbitals often changes a share by 10 to 60% of itself, and typically moves a centre by 0.1 eV, or by 0.3 for an early metal's d and 0.7 for a metal's p."}, "notes": ["Our DFT code projects the states on free atoms' orbitals, made orthogonal by Löwdin's method, and our own script averages over energy, so counts and shares are approximate.", "A shell's centre is the mean energy of the middle 80% of its filled states, over all its element's atoms, and its marks are the means around their 10% and 90% points. Its count includes its share of the bonds, so a formally empty shell has one too.", "Energies are from the valence-band top, and states are counted down to −12 eV, or −17 for C 2p, P 3p and Br 4p. A shell may have gaps between its marks, so its centre is a mean and needn't be a level. Weight in a distant band can pull a mark far out, and the centre too.", "The shares of the highest filled and the lowest empty state are means over any states that are degenerate with them. Those within 0.3 eV can differ, since a flatter band nearby can outweigh that state.", "The rest of the states lies in shells that aren't named, such as most elements' outer s, or in no orbital, as between the atoms. Most metals' empty p shells aren't projected on, so their neighbours' counts and shares take in part of that weight.", "These states are calculated without spin–orbit coupling, which would split Au 5d and Br 4p."], "caution": "The crystal's structure or ground state is in some doubt; see the notes after the results.", "values": {"filled_shells": {"Au 5d": {"electrons_per_atom": 9.3, "centre_eV": -3.93, "lower_mark_eV": -5.4, "upper_mark_eV": -1.9}, "C 2p": {"electrons_per_atom": 3.3, "centre_eV": null, "lower_mark_eV": null, "upper_mark_eV": -2.1}, "P 3p": {"electrons_per_atom": 2.8, "centre_eV": null, "lower_mark_eV": null, "upper_mark_eV": -1.3}, "H 1s": {"electrons_per_atom": 0.8, "centre_eV": -5.02, "lower_mark_eV": -11.3, "upper_mark_eV": -2.2}, "Br 4p": {"electrons_per_atom": 5.3, "centre_eV": -1.5, "lower_mark_eV": -4.3, "upper_mark_eV": -0.2}}, "shares_within_0.3_eV_of_the_valence_band_top_percent": {"Br 4p": 93, "C 2p": 3, "Au 5d": 2, "H 1s": 1, "P 3p": 1, "the rest": 1}, "shares_within_0.3_eV_of_the_conduction_band_bottom_percent": {"Br 4p": 48, "Au 5d": 23, "P 3p": 16, "C 2p": 3, "H 1s": 2, "the rest": 8}, "shares_of_the_highest_filled_state_percent": {"Br 4p": 95, "C 2p": 2, "Au 5d": 2, "H 1s": 1, "the rest": 1}, "shares_of_the_lowest_empty_state_percent": {"Br 4p": 45, "Au 5d": 24, "P 3p": 17, "C 2p": 4, "H 1s": 2, "the rest": 8}}, "structure": {"cell": {"a": 8.416, "b": 14.911, "c": 13.922, "beta": 95.46}, "sites": [["Au", "4a", 0.0059, 0.147, 0.0001], ["C", "4a", 0.0056, 0.3405, 0.8601], ["C", "4a", 0.0396, 0.1633, 0.7536], ["C", "4a", 0.1478, 0.2379, 0.4044], ["C", "4a", 0.1731, 0.3796, 0.3086], ["C", "4a", 0.1859, 0.3552, 0.8678], ["C", "4a", 0.2204, 0.1511, 0.7704], ["C", "4a", 0.2342, 0.2841, 0.3264], ["C", "4a", 0.4167, 0.1029, 0.2807], ["C", "4a", 0.4914, 0.2965, 0.1538], ["P", "4a", 0.4515, 0.2784, 0.3517], ["H", "4a", 0.0542, 0.2663, 0.6433], ["H", "4a", 0.0221, 0.2301, 0.3779], ["H", "4a", 0.0441, 0.3767, 0.2904], ["H", "4a", 0.1543, 0.2784, 0.47], ["H", "4a", 0.1957, 0.5795, 0.8734], ["H", "4a", 0.1953, 0.1715, 0.4236], ["H", "4a", 0.2122, 0.2459, 0.2589], ["H", "4a", 0.2107, 0.5764, 0.3927], ["H", "4a", 0.2498, 0.3103, 0.9201], ["H", "4a", 0.225, 0.4127, 0.2491], ["H", "4a", 0.2341, 0.3477, 0.7982], ["H", "4a", 0.255, 0.0998, 0.7201], ["H", "4a", 0.2596, 0.1287, 0.8434], ["H", "4a", 0.2831, 0.2126, 0.7553], ["H", "4a", 0.2885, 0.1014, 0.2865], ["H", "4a", 0.3631, 0.2854, 0.1394], ["H", "4a", 0.4637, 0.1391, 0.4286], ["H", "4a", 0.4603, 0.034, 0.2895], ["H", "4a", 0.4369, 0.1244, 0.2082], ["H", "4a", 0.4851, 0.4031, 0.2563], ["H", "4a", 0.5266, 0.3446, 0.1003], ["Br", "4a", 0.0072, 0.0649, 0.1606], ["Br", "4a", 0.0376, 0.0015, 0.9226], ["Br", "4a", 0.1749, 0.4554, 0.5852], ["Br", "4a", 0.4023, 0.0322, 0.0181], ["Br", "4a", 0.4946, 0.2143, 0.5912]], "relaxed_in": "r²SCAN+rVV10", "starting_structure": "a measured one from the Crystallography Open Database"}, "ground_state": {"method": "r²SCAN+rVV10", "program": "our DFT code", "energy_above_hull_meV_per_atom": 33, "magnetic_order": "none"}, "notes_on_the_results": {"notes": ["Part of C 2p lies far down, among the s bands, which pull its lower mark down to −8.7 eV, and can pull its centre too, which comes out at −4.22 eV, so neither is given as a value.", "Part of P 3p lies far down, among the s bands, which pull its lower mark down to −11.6 eV, and can pull its centre too, which comes out at −4.60 eV, so neither is given as a value.", "The remaining notes are on the crystal's structure and ground state.", "In our tests on crystals of molecules, so narrow a gap in r²SCAN+rVV10 was typically 25 to 40% narrower than HSE06's."]}, "run_times": {"this_property": ["Our DFT code, r²SCAN+rVV10 single point with density of states (74 atoms, 48 k-points, 256-point k-mesh for the density of states): 7.2 min on 16 vCPUs (Intel Xeon)."]}}